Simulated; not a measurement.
{"formula": "CuCd(SeO3)2", "space_group": "P2_1/c", "property": "relaxed structure and ground state", "method": {"name": "PBEsol", "program": "VASP 6.6.1", "in_general": "The crystal is relaxed with density functional theory in VASP, a plane-wave PAW code, using PBEsol, a GGA functional, with spin. DFT starts from a learned potential's guess (PET-MAD or PET-OMat) where that lies near the starting structure, and from the starting structure too where the guess goes far. A few collinear magnetic orders are tried wherever a moment survives, and the relaxation keeps the starting symmetry unless such an order lowers it. All this is at 0 K, for perfectly ordered crystals, without zero-point energy, spin–orbit coupling, a Hubbard U or long-range dispersion forces. VASP gives the energies, forces and stresses, and our own optimiser moves the atoms and the cell, with the stress corrected for the finite cutoff."}, "structure": {"cell": {"a": 7.495, "b": 10.538, "c": 7.188, "beta": 93.71}, "sites": [["Cu", "4e", 0.1842, 0.0845, 0.4795], ["Cd", "4e", 0.2386, 0.0488, 0.0215], ["Se", "4e", 0.067, 0.7246, 0.7433], ["Se", "4e", 0.4433, 0.6048, 0.1931], ["O", "4e", 0.0441, 0.6264, 0.9326], ["O", "4e", 0.0446, 0.6147, 0.5649], ["O", "4e", 0.1441, 0.2062, 0.2756], ["O", "4e", 0.2812, 0.0124, 0.7146], ["O", "4e", 0.3674, 0.0102, 0.3352], ["O", "4e", 0.4846, 0.6363, 0.4238]], "relaxed_in": "PBEsol", "starting_structure": "a measured one from the Crystallography Open Database", "before_relaxation": {"space_group": "P2_1/c", "cell": {"a": 7.515, "b": 10.394, "c": 7.257, "beta": 94.4}, "sites": [["Cu", "4e", 0.1835, 0.0819, 0.4769], ["Cd", "4e", 0.2396, 0.0497, 0.0134], ["Se", "4e", 0.0676, 0.7201, 0.7462], ["Se", "4e", 0.4468, 0.6071, 0.1975], ["O", "4e", 0.0433, 0.6198, 0.9278], ["O", "4e", 0.0477, 0.6139, 0.5687], ["O", "4e", 0.139, 0.2109, 0.2787], ["O", "4e", 0.2882, 0.011, 0.7123], ["O", "4e", 0.3685, 0.0144, 0.3305], ["O", "4e", 0.4866, 0.6382, 0.424]]}}, "values": {"volume_Å3_per_atom": 14.16, "density_g_per_cm3": 5.04, "formation_energy_eV_per_atom": -0.878, "band_gap_eV": 0.87, "least_direct_gap_eV": 0.87, "magnetic_order": "antiferromagnetic", "net_spin_moment_μB_per_formula_unit": 0.0, "largest_atomic_spin_moment_μB": 0.59}, "measured": ["Measured at an unlisted temperature: a = 7.515 Å, b = 10.394 Å, c = 7.257 Å and β = 94.40° (Cao et al., Dalton Transactions, 2015; COD 7035127). The relaxed volume is 0.2% larger. In the measured cell, the relaxed fractional coordinates put every atom within 0.08 Å of its measured place."], "notes_on_the_results": {"notes": ["Relaxed CuCd(SeO₃)₂: space group P2_1/c, 40 atoms in the primitive cell, 14.16 Å³ per atom, 5.04 g/cm³", "Neighbours: Cu has 5 O (4 at 1.91 to 1.96 and 1 at 2.47 Å). Cd has 7 O at 2.28 to 2.80 Å [1 more O at 3.18 Å]. Se1 and Se2 have 3 O at 1.70 to 1.76 Å [SeO₃ trigonal pyramid]. O1 has 1 Se at 1.73 Å and 2 Cu at 1.91 and 2.47 Å. O2 has 1 Se at 1.73 Å and 2 Cd at 2.28 and 2.29 Å. O3 and O5 have 1 Se at 1.74 to 1.76 Å, 1 Cu at 1.94 to 1.96 Å (Se–O–Cu 115 to 116°) and 1 Cd at 2.43 to 2.60 Å. O4 has 1 Se at 1.75 Å, 1 Cu at 1.95 Å (Se–O–Cu 115°) and 1 Cd at 2.28 Å. O6 has 1 Se at 1.70 Å and 2 Cd at 2.28 and 2.80 Å. The shortest Cd–Se distance is 3.10 Å, Cu–Cu 3.32 Å, Cu–Cd 3.36 Å and Cd–Cd 3.71 Å.", "Formation energy: −0.878 eV per atom, from fcc Cu (space group Fm-3m), hcp Cd (space group P6_3/mmc), trigonal Se (space group P3_121) and O₂ molecules.", "Magnetism: antiferromagnetic, with no net moment. Spins are opposed in all of the Cu–Cu pairs at 3.32 Å. The spins form alternating (100) layers, 2.8 to 4.7 Å apart. The moments within atomic spheres, whose radii are about 0.4 of each atom's shortest bond and so grow with it, are Cu ±0.59, O1 ±0.09, O3 ±0.09, O4 ±0.06, O5 ±0.08 μB.", "No state is clearly lower than this one, of those found from 13 collinear starts. On the structure relaxed from parallel spins, rougher runs with fewer k-points give the states these energies in meV per Cu, by the share of Cu–Cu pairs that are opposed: none at 3.32 Å, none at 5.01 Å and all at 5.05 Å, −2.7; all at 3.32 Å, half at 5.01 Å and all at 5.05 Å, −1.5; this order (all at 3.32 Å, none at 5.01 Å and all at 5.05 Å), −1.3; none at 3.32 Å, half at 5.01 Å and all at 5.05 Å, −1.2; parallel, 0. With the full k-points, and relaxed only where that promised a gain, this state lies 1.3 meV per Cu below parallel spins. Relaxing this order promised next to no gain, so its structure is the one to which the parallel start relaxed. The list leaves out further states, from +0.1 up.", "Band gap (PBEsol): 0.87 eV, direct, at the zone-boundary point k = (0.5, 0.5, 0). Here k is in the reciprocal axes of the conventional cell."]}, "run_times": {"this_calculation": ["The learned potential PET-MAD, first guess at the structure, which DFT may not use (40 atoms): 17 s on 4 vCPUs (AMD EPYC).", "VASP, PBEsol single point, 22 runs: from 1.9 min (40 atoms, 24 k-points, light settings) to 39 min (80 atoms, 20 k-points, spin-polarised) on 32 vCPUs, summing to 4.9 h.", "The learned potential PET-OMat, finite-difference Hessian to precondition DFT's relaxation (40 atoms): 14 s on 4 vCPUs (Intel Xeon).", "VASP, PBEsol relaxation (40 atoms, 24 k-points, spin-polarised, 5 steps): 64 min on 32 vCPUs (AMD EPYC).", "VASP, PBEsol single point with band energies (40 atoms, 40 k-points, bands at 135 k-points, spin-polarised): 54 min on 32 vCPUs (AMD EPYC).", "Together these used 220 vCPU-hours."]}}